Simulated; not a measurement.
{"formula": "BaCaPtSi3", "space_group": "Fmmm", "property": "relaxed structure and formation energy", "method": {"name": "r²SCAN", "program": "dft", "known_error": "On alloys and other crystals with few anions or none in our tests, it missed measured formation enthalpies by 0.05 eV per atom and volumes by 1.5% on average. Its competing phases and elements may have used any of our builds. Put on one zero, their energies agreed within 0.13 meV per atom in nine of ten, but about one magnetic run in fifty ended in another state."}, "notes": ["A learned potential took the relaxation's first steps, and DFT finished it. No distortion of lower symmetry was looked for, except any that an order of spins or orbitals brings, so the crystal may be unstable against one.", "The values with spin–orbit coupling rest on a further run, with no atom moved. All the others leave it out.", "The hull is built from a list of measured and predicted phases of these elements, in the same method. Most of those were relaxed by a learned potential and then loosely by DFT, which in a few left the potential's cell as it was.", "In our tests the cohesive energies of 22 transition metals missed by 0.4 eV per atom on average, and a compound carries its elements' errors in proportion.", "The states at the Fermi level are averaged over about 0.1 eV.", "A label such as Si1 counts that element's sites, in the structure's order.", "The formation energy is relative to bcc Ba, fcc Ca, fcc Pt and diamond Si.", "Our list of phases has no other structure of this formula, so none was compared."], "structure": {"cell": {"a": 8.302, "b": 9.493, "c": 14.309}, "sites": [["Ba", "8h", 0, 0.2477, 0], ["Ca", "8f", 0.25, 0.25, 0.25], ["Pt", "8i", 0, 0, 0.1692], ["Si", "8i", 0, 0, 0.3313], ["Si", "16n", 0.2498, 0, 0.0878]], "relaxed_in": "r²SCAN", "before_relaxation": {"source": "a calculated one from the Open Quantum Materials Database", "space_group": "Fmmm", "cell": {"a": 8.33, "b": 9.486, "c": 14.394}, "sites": [["Ba", "8h", 0, 0.2486, 0], ["Ca", "8f", 0.25, 0.25, 0.25], ["Pt", "8i", 0, 0, 0.1697], ["Si", "8i", 0, 0, 0.332], ["Si", "16n", 0.2498, 0, 0.0874]]}}, "values": {"formation_energy_eV_per_atom": -0.764, "energy_above_hull_meV_per_atom": 44, "cohesive_energy_eV_per_atom": 4.73, "band_gap_eV": 0.0, "states_at_fermi_level_per_eV_per_atom": 0.38, "unenhanced_sommerfeld_coefficient_mJ_per_K2_per_mol_of_atoms": 0.91, "density_g_per_cm3": 5.38, "volume_Å3_per_atom": 23.49, "magnetic_order": "none", "formation_energy_with_spin_orbit_eV_per_atom": -0.758, "band_gap_with_spin_orbit_eV": 0.0, "states_at_fermi_level_with_spin_orbit_per_eV_per_atom": 0.37, "dimensions_of_bonding": 3, "is_polar": false, "nearest_neighbours_Å": {"Pt–Si": 2.32, "Si–Si": 2.38, "Ca–Si": 3.32, "Ba–Pt": 3.38}, "neighbours": {"Ba": "2 Pt at 3.38 Å, 10 Si (4 at 3.38, 2 at 3.40 and 4 at 3.41 Å), 4 Ca at 4.14 Å and 2 Ba at 4.15 Å", "Ca": "8 Si (4 at 3.32 and 4 at 3.36 Å), 4 Pt at 3.36 Å, 4 Ba at 4.14 Å and 2 Ca at 4.15 Å", "Pt": "3 Si (1 at 2.32 and 2 at 2.38 Å), 4 Ca at 3.36 Å and 2 Ba at 3.38 Å", "Si1": "1 Pt at 2.32 Å, 2 Si at 2.38 Å, 4 Ca at 3.36 Å and 2 Ba at 3.40 Å", "Si2": "2 Si at 2.38 and 2.51 Å, 1 Pt at 2.38 Å, 2 Ca at 3.32 Å and 4 Ba (2 at 3.38 and 2 at 3.41 Å)"}, "lowest_mixture_of_other_formulas": [{"formula": "Ca2PtSi3", "space_group": "P6/mmm", "share_of_atoms": 0.5, "formation_energy_eV_per_atom": -0.848, "structure_is_by_analogy": true}, {"formula": "BaSi2", "space_group": "Pnma", "share_of_atoms": 0.25, "formation_energy_eV_per_atom": -0.456, "structure_is_from": "the Materials Project"}, {"formula": "BaPtSi", "space_group": "P2_13", "share_of_atoms": 0.25, "formation_energy_eV_per_atom": -1.078, "structure_is_from": "the Materials Project"}], "energy_above_that_mixture_meV_per_atom": 44}, "notes_on_the_results": {"notes": ["No moments survive from a start with parallel spins."]}, "run_times": {"relaxation_and_ground_state": ["The learned potential PET-MAD, first guess at the structure, which DFT may not use (12 atoms): 9 s on 4 vCPUs (Intel Xeon).", "r²SCAN single point, 3 runs (12 atoms): from 12 s (128 k-points, light settings) to 23 s (128 k-points, spin-polarised, light settings) on 4 vCPUs (AMD EPYC), summing to 50 s.", "r²SCAN single point (12 atoms, 360 k-points): 12 s on 16 vCPUs (AMD EPYC).", "r²SCAN relaxation (12 atoms, 147 k-points, 5 steps): 12 s on 16 vCPUs (AMD EPYC).", "r²SCAN single point with band energies (12 atoms, 189 k-points, bands at 136 k-points): 14 s on 16 vCPUs (AMD EPYC).", "r²SCAN single point with density of states (12 atoms, 75 k-points, 600-point k-mesh for the density of states): 10 s on 16 vCPUs (AMD EPYC).", "r²SCAN+SOC single point with density of states (12 atoms, 75 k-points, 600-point k-mesh for the density of states): 34 s on 16 vCPUs (AMD EPYC).", "Together these used 26 vCPU-minutes."]}}